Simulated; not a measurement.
{"series": "Wet etching of SiH(OSiH₃)₂–SiH₃, with 3 further water molecules", "what_changes": "the etchant", "about": "These values are gathered from the members' own records, and the series may have further members that aren't given here. A pair of members is compared in the methods that have both. The methods disagree on it if two put it in opposite orders, each by more than any stated margin, and it's otherwise too close to tell if one is within that margin. Signs are counted likewise. A percentage is null where the mean size is within the margin. Agreement between methods doesn't show that they're right.", "quantities": [{"quantity": "the free-energy barrier at 25 °C, in kJ/mol, as the largest rise from the separate reactants, their complex or an intermediate", "methods_and_checks": ["Each cluster is a free molecule, whose name gives the bond that breaks after a dash, or as atoms 1 and 2 of its SMILES, and one step's rate isn't a film's etch rate. The functionals' values are def2-TZVPD single points by PySCF 2.15.1, in SMD water unless another continuum is named, on B3LYP-D4's structures, which a learned potential proposed, and with B3LYP-D4's vibrations. Any CCSD(T) is Psi4 1.11's DLPNO, with MP2's correction to the basis limit and ωB97M-V's solvation. The separate reactants are the cluster alone, and the etchant with its waters, each at 1 mol/L but for water, which is pure. Every method's barrier is along the path whose top is the lowest found by ωB97M-V, though it may start from a minimum beside that path, and every method's highest free energy is on that same path, which needn't be the lowest by the other methods. These calculations missed their check against measurements. ωB97M-V's barriers are 13 kJ/mol (17%) off on average for molecules in water, and order 49 of 53 clearly different pairs rightly, but its differences are about as far off as the measured ones are large. Against films' etch rates it's 27 kJ/mol (30%) off for Si, Ge and their compounds, and 44 (54%) too low for metals' oxides. It orders only 24 of 35 clear pairs of films rightly, and wrongly makes nitride faster than silica in dilute HF, and Ge slower than Si in H₂O₂.", {"for": ["OH⁻", "H₃O⁺ (hydrolysis)", "water, helped by H₃PO₄", "water, helped by NH₃", "OH⁻ with N(CH₃)₄⁺"], "about": "Water's own path also runs in such a bath, so a barrier above water's doesn't mean that this etchant slows the step."}, {"for": ["H₃O⁺ (hydrolysis)"], "about": "H₃O⁺ has to stay beside the bond, and one of its own few waters attacks, so its barrier is probably higher than in a bath. "}, {"for": ["HF with H₃O⁺", "F⁻ with NH₄⁺", "HF₂⁻ with NH₄⁺", "OH⁻ with N(CH₃)₄⁺", "H₂O₂ with HF, as an oxidant", "H₂O₂ with F⁻, as an oxidant", "H₂O₂ with NH₃, as an oxidant", "H₂O₂ with HCl, as an oxidant", "peracetic acid with HF, as an oxidant", "H₂SO₅, as an oxidant"], "about": "The etchant's parts start together, and the cost of bringing them together from a dilute bath is left out."}, {"for": ["H₂O₂, as an oxidant", "HO₂⁻, as an oxidant", "peracetic acid, as an oxidant", "H₂O₂ with HF, as an oxidant", "H₂O₂ with F⁻, as an oxidant", "H₂O₂ with NH₃, as an oxidant", "H₂O₂ with HCl, as an oxidant", "peracetic acid with HF, as an oxidant", "H₂SO₅, as an oxidant"], "about": "In our oxidations by peroxides, ωB97M-V is on average 14 kJ/mol (about 12% of the barrier) above CCSD(T) at 100 highest saddles whose O–O is over 1.7 Å, by up to 49, but on average level with it at 292 shorter ones. So a barrier with a long O–O is probably too high, and its choice between two mechanisms with unlike O–O lengths is unreliable."}, {"for": ["H₂O₂, as an oxidant", "HO₂⁻, as an oxidant", "peracetic acid, as an oxidant", "H₂O₂ with HF, as an oxidant", "H₂O₂ with F⁻, as an oxidant", "H₂O₂ with NH₃, as an oxidant", "H₂O₂ with HCl, as an oxidant", "peracetic acid with HF, as an oxidant", "H₂SO₅, as an oxidant", "ClO⁻, as an oxidant"], "about": "The products' complex is the lowest oxidised form that was found, which may lie further steps beyond the last saddle."}, {"for": ["ClO⁻, as an oxidant"], "about": "The search sought only the transfer of the oxidant's O, and not of its Cl, which may be much faster."}], "members": [{"member": "water", "note": "Associative.", "ωB97M-V": 99.5, "PBE0-D3(BJ)": 98.1, "r²SCAN-D4": 92.9, "LC-ωPBE-D3(BJ)": 112.3, "ωB97M-V in C-PCM": 111.2}, {"member": "OH⁻", "note": "Associative.", "ωB97M-V": 35.7, "PBE0-D3(BJ)": 40.1, "r²SCAN-D4": 31.1, "LC-ωPBE-D3(BJ)": 41.9, "ωB97M-V in C-PCM": 34.1}, {"member": "H₃O⁺ (hydrolysis)", "note": "Direct.", "PBE0-D3(BJ)": 158.3, "r²SCAN-D4": 149.2, "LC-ωPBE-D3(BJ)": 168.9, "ωB97M-V in C-PCM": 168.2}, {"member": "HF", "note": "Associative.", "ωB97M-V": 89.1, "PBE0-D3(BJ)": 90.9, "r²SCAN-D4": 83.9, "LC-ωPBE-D3(BJ)": 100.6, "ωB97M-V in C-PCM": 104.9}, {"member": "F⁻", "note": "Associative. Its record lists a doubt.", "ωB97M-V": 48.7, "PBE0-D3(BJ)": 61.6, "r²SCAN-D4": 55.6, "LC-ωPBE-D3(BJ)": 75.6, "CCSD(T)": 63.1, "ωB97M-V in C-PCM": 44.5}, {"member": "HF₂⁻", "note": "Associative. Its record lists a doubt.", "ωB97M-V": 64.6, "PBE0-D3(BJ)": 72.6, "r²SCAN-D4": 65.9, "LC-ωPBE-D3(BJ)": 90.1, "ωB97M-V in C-PCM": 66.6}, {"member": "HF with H₃O⁺", "note": "Associative. Its zero leaves out the coming together of HF and H₃O⁺ from a dilute bath, whose free energy is +21 kJ/mol by ωB97M-V at 1 mol/L, from three waters round each.", "ωB97M-V": 116.1, "PBE0-D3(BJ)": 125.0, "r²SCAN-D4": 125.6, "LC-ωPBE-D3(BJ)": 134.1, "ωB97M-V in C-PCM": 146.0}, {"member": "F⁻ with NH₄⁺", "note": "Associative. Its zero leaves out the coming together of F⁻ and NH₄⁺ from a dilute bath, whose free energy is −6 kJ/mol by ωB97M-V at 1 mol/L, from three waters round each.", "ωB97M-V": 67.5, "PBE0-D3(BJ)": 71.5, "r²SCAN-D4": 70.6, "LC-ωPBE-D3(BJ)": 85.1, "ωB97M-V in C-PCM": 63.7}, {"member": "HF₂⁻ with NH₄⁺", "note": "Associative. Its zero leaves out the coming together of HF₂⁻ and NH₄⁺ from a dilute bath, whose free energy is +11 kJ/mol by ωB97M-V at 1 mol/L, from three waters round each. Its record lists a doubt.", "ωB97M-V": 72.9, "PBE0-D3(BJ)": 78.8, "r²SCAN-D4": 71.6, "LC-ωPBE-D3(BJ)": 87.8, "ωB97M-V in C-PCM": 81.0}, {"member": "water, helped by H₃PO₄", "note": "Associative.", "ωB97M-V": 106.8, "PBE0-D3(BJ)": 107.2, "r²SCAN-D4": 105.2, "LC-ωPBE-D3(BJ)": 119.3, "ωB97M-V in C-PCM": 118.6}, {"member": "water, helped by NH₃", "note": "Associative.", "ωB97M-V": 51.6, "PBE0-D3(BJ)": 50.4, "r²SCAN-D4": 48.7, "LC-ωPBE-D3(BJ)": 61.5, "ωB97M-V in C-PCM": 56.6}, {"member": "OH⁻ with N(CH₃)₄⁺", "note": "Associative. Its zero leaves out the coming together of C₄H₁₂N⁺ and OH⁻ from a dilute bath, whose free energy is +6 kJ/mol by ωB97M-V at 1 mol/L, from three waters round each.", "ωB97M-V": 28.9, "PBE0-D3(BJ)": 32.0, "r²SCAN-D4": 27.8, "LC-ωPBE-D3(BJ)": 31.4, "ωB97M-V in C-PCM": 28.4}, {"member": "NH₂O⁻", "note": "Associative.", "ωB97M-V": 33.3, "PBE0-D3(BJ)": 39.4, "r²SCAN-D4": 32.9, "LC-ωPBE-D3(BJ)": 43.5, "ωB97M-V in C-PCM": 36.7}, {"member": "H₂O₂, as an oxidant", "note": "Oxidation in several steps.", "ωB97M-V": 107.0, "PBE0-D3(BJ)": 91.8, "r²SCAN-D4": 55.6, "LC-ωPBE-D3(BJ)": 128.2, "ωB97M-V in C-PCM": 110.1}, {"member": "HO₂⁻, as an oxidant", "note": "Oxidation in several steps. Its record lists a doubt.", "ωB97M-V": 37.2, "PBE0-D3(BJ)": 36.8, "r²SCAN-D4": 28.4, "LC-ωPBE-D3(BJ)": 65.5, "ωB97M-V in C-PCM": 37.7}, {"member": "peracetic acid, as an oxidant", "note": "Oxidation in several steps.", "ωB97M-V": 81.4, "PBE0-D3(BJ)": 72.0, "r²SCAN-D4": 52.7, "LC-ωPBE-D3(BJ)": 97.7, "ωB97M-V in C-PCM": 91.8}, {"member": "H₂O₂ with HF, as an oxidant", "note": "Oxidation in one step. Its zero leaves out the coming together of HF and H₂O₂ from a dilute bath, whose free energy is +10 kJ/mol by ωB97M-V at 1 mol/L, from three waters round each.", "ωB97M-V": 108.5, "PBE0-D3(BJ)": 95.3, "r²SCAN-D4": 57.0, "LC-ωPBE-D3(BJ)": 126.9, "ωB97M-V in C-PCM": 122.7}, {"member": "H₂O₂ with F⁻, as an oxidant", "note": "Oxidation in several steps. Its zero leaves out the coming together of F⁻ and H₂O₂ from a dilute bath, whose free energy is −6 kJ/mol by ωB97M-V at 1 mol/L, from three waters round each.", "ωB97M-V": 90.2, "PBE0-D3(BJ)": 79.3, "r²SCAN-D4": 52.2, "LC-ωPBE-D3(BJ)": 118.3, "ωB97M-V in C-PCM": 80.5}, {"member": "H₂O₂ with NH₃, as an oxidant", "note": "Oxidation in several steps. Its zero leaves out the coming together of NH₃ and H₂O₂ from a dilute bath, whose free energy is +3 kJ/mol by ωB97M-V at 1 mol/L, from three waters round each. Its record lists a doubt.", "ωB97M-V": 57.4, "LC-ωPBE-D3(BJ)": 75.8}, {"member": "H₂O₂ with HCl, as an oxidant", "note": "Oxidation in one step. Its zero leaves out the coming together of Cl⁻, H₃O⁺ and H₂O₂ from a dilute bath, whose free energy is +42 kJ/mol by ωB97M-V at 1 mol/L, from three waters round each.", "ωB97M-V": 117.2, "PBE0-D3(BJ)": 108.0, "r²SCAN-D4": 78.3, "LC-ωPBE-D3(BJ)": 131.2, "ωB97M-V in C-PCM": 121.4}, {"member": "peracetic acid with HF, as an oxidant", "note": "Oxidation in several steps. Its zero leaves out the coming together of C₂H₄O₃ and HF from a dilute bath, whose free energy is +7 kJ/mol by ωB97M-V at 1 mol/L, from three waters round each.", "ωB97M-V": 94.6, "PBE0-D3(BJ)": 85.1, "r²SCAN-D4": 60.3, "LC-ωPBE-D3(BJ)": 109.9, "ωB97M-V in C-PCM": 101.7}, {"member": "H₂SO₅, as an oxidant", "note": "Oxidation in one step. Its zero leaves out the coming together of HSO₅⁻ and H₃O⁺ from a dilute bath, whose free energy is +20 kJ/mol by ωB97M-V at 1 mol/L, from three waters round each.", "ωB97M-V": 96.5, "PBE0-D3(BJ)": 94.4, "r²SCAN-D4": 82.4, "LC-ωPBE-D3(BJ)": 96.2, "ωB97M-V in C-PCM": 102.4}, {"member": "ClO⁻, as an oxidant", "note": "Oxidation in several steps.", "ωB97M-V": 35.3, "PBE0-D3(BJ)": 40.4, "r²SCAN-D4": 35.1, "LC-ωPBE-D3(BJ)": 54.9, "ωB97M-V in C-PCM": 33.0}]}, {"quantity": "the path's highest free energy above the separate reactants at 25 °C, in kJ/mol", "methods_and_checks": ["Each cluster is a free molecule, whose name gives the bond that breaks after a dash, or as atoms 1 and 2 of its SMILES, and one step's rate isn't a film's etch rate. The functionals' values are def2-TZVPD single points by PySCF 2.15.1, in SMD water unless another continuum is named, on B3LYP-D4's structures, which a learned potential proposed, and with B3LYP-D4's vibrations. Any CCSD(T) is Psi4 1.11's DLPNO, with MP2's correction to the basis limit and ωB97M-V's solvation. The separate reactants are the cluster alone, and the etchant with its waters, each at 1 mol/L but for water, which is pure. Every method's barrier is along the path whose top is the lowest found by ωB97M-V, though it may start from a minimum beside that path, and every method's highest free energy is on that same path, which needn't be the lowest by the other methods. These calculations missed their check against measurements. ωB97M-V's barriers are 13 kJ/mol (17%) off on average for molecules in water, and order 49 of 53 clearly different pairs rightly, but its differences are about as far off as the measured ones are large. Against films' etch rates it's 27 kJ/mol (30%) off for Si, Ge and their compounds, and 44 (54%) too low for metals' oxides. It orders only 24 of 35 clear pairs of films rightly, and wrongly makes nitride faster than silica in dilute HF, and Ge slower than Si in H₂O₂.", {"for": ["OH⁻", "H₃O⁺ (hydrolysis)", "water, helped by H₃PO₄", "water, helped by NH₃", "OH⁻ with N(CH₃)₄⁺"], "about": "Water's own path also runs in such a bath, so a barrier above water's doesn't mean that this etchant slows the step."}, {"for": ["H₃O⁺ (hydrolysis)"], "about": "H₃O⁺ has to stay beside the bond, and one of its own few waters attacks, so its barrier is probably higher than in a bath. "}, {"for": ["HF with H₃O⁺", "F⁻ with NH₄⁺", "HF₂⁻ with NH₄⁺", "OH⁻ with N(CH₃)₄⁺", "H₂O₂ with HF, as an oxidant", "H₂O₂ with F⁻, as an oxidant", "H₂O₂ with NH₃, as an oxidant", "H₂O₂ with HCl, as an oxidant", "peracetic acid with HF, as an oxidant", "H₂SO₅, as an oxidant"], "about": "The etchant's parts start together, and the cost of bringing them together from a dilute bath is left out."}, {"for": ["H₂O₂, as an oxidant", "HO₂⁻, as an oxidant", "peracetic acid, as an oxidant", "H₂O₂ with HF, as an oxidant", "H₂O₂ with F⁻, as an oxidant", "H₂O₂ with NH₃, as an oxidant", "H₂O₂ with HCl, as an oxidant", "peracetic acid with HF, as an oxidant", "H₂SO₅, as an oxidant"], "about": "In our oxidations by peroxides, ωB97M-V is on average 14 kJ/mol (about 12% of the barrier) above CCSD(T) at 100 highest saddles whose O–O is over 1.7 Å, by up to 49, but on average level with it at 292 shorter ones. So a barrier with a long O–O is probably too high, and its choice between two mechanisms with unlike O–O lengths is unreliable."}, {"for": ["H₂O₂, as an oxidant", "HO₂⁻, as an oxidant", "peracetic acid, as an oxidant", "H₂O₂ with HF, as an oxidant", "H₂O₂ with F⁻, as an oxidant", "H₂O₂ with NH₃, as an oxidant", "H₂O₂ with HCl, as an oxidant", "peracetic acid with HF, as an oxidant", "H₂SO₅, as an oxidant", "ClO⁻, as an oxidant"], "about": "The products' complex is the lowest oxidised form that was found, which may lie further steps beyond the last saddle."}, {"for": ["ClO⁻, as an oxidant"], "about": "The search sought only the transfer of the oxidant's O, and not of its Cl, which may be much faster."}], "members": [{"member": "water", "ωB97M-V": 99.5, "PBE0-D3(BJ)": 98.1, "r²SCAN-D4": 92.9, "LC-ωPBE-D3(BJ)": 112.3, "ωB97M-V in C-PCM": 111.2}, {"member": "OH⁻", "ωB97M-V": 35.7, "PBE0-D3(BJ)": 40.1, "r²SCAN-D4": 31.1, "LC-ωPBE-D3(BJ)": 41.9, "ωB97M-V in C-PCM": 34.1}, {"member": "H₃O⁺ (hydrolysis)", "PBE0-D3(BJ)": 158.3, "r²SCAN-D4": 149.2, "LC-ωPBE-D3(BJ)": 168.9, "ωB97M-V in C-PCM": 168.2}, {"member": "HF", "ωB97M-V": 89.1, "PBE0-D3(BJ)": 90.9, "r²SCAN-D4": 83.9, "LC-ωPBE-D3(BJ)": 100.6, "ωB97M-V in C-PCM": 104.9}, {"member": "F⁻", "ωB97M-V": 48.7, "PBE0-D3(BJ)": 61.6, "r²SCAN-D4": 55.6, "LC-ωPBE-D3(BJ)": 75.6, "CCSD(T)": 63.1, "ωB97M-V in C-PCM": 44.5}, {"member": "HF₂⁻", "ωB97M-V": 64.6, "PBE0-D3(BJ)": 72.6, "r²SCAN-D4": 65.9, "LC-ωPBE-D3(BJ)": 90.1, "ωB97M-V in C-PCM": 66.6}, {"member": "HF with H₃O⁺", "ωB97M-V": 116.1, "PBE0-D3(BJ)": 125.0, "r²SCAN-D4": 125.6, "LC-ωPBE-D3(BJ)": 134.1, "ωB97M-V in C-PCM": 146.0}, {"member": "F⁻ with NH₄⁺", "ωB97M-V": 67.5, "PBE0-D3(BJ)": 71.5, "r²SCAN-D4": 70.6, "LC-ωPBE-D3(BJ)": 85.1, "ωB97M-V in C-PCM": 63.7}, {"member": "HF₂⁻ with NH₄⁺", "ωB97M-V": 72.9, "PBE0-D3(BJ)": 78.8, "r²SCAN-D4": 71.6, "LC-ωPBE-D3(BJ)": 87.8, "ωB97M-V in C-PCM": 81.0}, {"member": "water, helped by H₃PO₄", "ωB97M-V": 106.8, "PBE0-D3(BJ)": 107.2, "r²SCAN-D4": 105.2, "LC-ωPBE-D3(BJ)": 119.3, "ωB97M-V in C-PCM": 118.6}, {"member": "water, helped by NH₃", "ωB97M-V": 51.6, "PBE0-D3(BJ)": 50.4, "r²SCAN-D4": 48.7, "LC-ωPBE-D3(BJ)": 61.5, "ωB97M-V in C-PCM": 56.6}, {"member": "OH⁻ with N(CH₃)₄⁺", "ωB97M-V": 28.9, "PBE0-D3(BJ)": 32.0, "r²SCAN-D4": 27.8, "LC-ωPBE-D3(BJ)": 31.4, "ωB97M-V in C-PCM": 28.4}, {"member": "NH₂O⁻", "ωB97M-V": 32.9, "PBE0-D3(BJ)": 39.4, "r²SCAN-D4": 32.9, "LC-ωPBE-D3(BJ)": 38.5, "ωB97M-V in C-PCM": 36.7}, {"member": "H₂O₂, as an oxidant", "ωB97M-V": 107.0, "PBE0-D3(BJ)": 91.8, "r²SCAN-D4": 55.6, "LC-ωPBE-D3(BJ)": 128.2, "ωB97M-V in C-PCM": 110.1}, {"member": "HO₂⁻, as an oxidant", "ωB97M-V": 37.2, "PBE0-D3(BJ)": 36.8, "r²SCAN-D4": 28.4, "LC-ωPBE-D3(BJ)": 65.5, "ωB97M-V in C-PCM": 33.3}, {"member": "peracetic acid, as an oxidant", "ωB97M-V": 81.4, "PBE0-D3(BJ)": 72.0, "r²SCAN-D4": 52.7, "LC-ωPBE-D3(BJ)": 97.7, "ωB97M-V in C-PCM": 91.8}, {"member": "H₂O₂ with HF, as an oxidant", "ωB97M-V": 108.5, "PBE0-D3(BJ)": 95.3, "r²SCAN-D4": 57.0, "LC-ωPBE-D3(BJ)": 126.9, "ωB97M-V in C-PCM": 122.7}, {"member": "H₂O₂ with F⁻, as an oxidant", "ωB97M-V": 90.2, "PBE0-D3(BJ)": 79.3, "r²SCAN-D4": 52.2, "LC-ωPBE-D3(BJ)": 118.3, "ωB97M-V in C-PCM": 80.5}, {"member": "H₂O₂ with NH₃, as an oxidant", "ωB97M-V": 57.4, "LC-ωPBE-D3(BJ)": 75.8}, {"member": "H₂O₂ with HCl, as an oxidant", "ωB97M-V": 117.2, "PBE0-D3(BJ)": 108.0, "r²SCAN-D4": 78.3, "LC-ωPBE-D3(BJ)": 131.2, "ωB97M-V in C-PCM": 121.4}, {"member": "peracetic acid with HF, as an oxidant", "ωB97M-V": 94.6, "PBE0-D3(BJ)": 85.1, "r²SCAN-D4": 60.3, "LC-ωPBE-D3(BJ)": 109.9, "ωB97M-V in C-PCM": 101.7}, {"member": "H₂SO₅, as an oxidant", "ωB97M-V": 96.5, "PBE0-D3(BJ)": 94.4, "r²SCAN-D4": 82.4, "LC-ωPBE-D3(BJ)": 96.2, "ωB97M-V in C-PCM": 102.4}, {"member": "ClO⁻, as an oxidant", "ωB97M-V": 35.3, "PBE0-D3(BJ)": 40.4, "r²SCAN-D4": 35.1, "LC-ωPBE-D3(BJ)": 54.9, "ωB97M-V in C-PCM": 33.0}]}, {"quantity": "the free energy of the whole reaction with the neutral reagent, between separate molecules with no explicit water at 25 °C, in kJ/mol", "methods_and_checks": ["Each cluster is a free molecule, whose name gives the bond that breaks after a dash, or as atoms 1 and 2 of its SMILES, and one step's rate isn't a film's etch rate. The functionals' values are def2-TZVPD single points by PySCF 2.15.1, in SMD water unless another continuum is named, on B3LYP-D4's structures, which a learned potential proposed, and with B3LYP-D4's vibrations. Any CCSD(T) is Psi4 1.11's DLPNO, with MP2's correction to the basis limit and ωB97M-V's solvation. The separate reactants are the cluster alone, and the etchant with its waters, each at 1 mol/L but for water, which is pure.", "Against eight measured equilibria, ωB97M-V's net reactions are 28 kJ/mol (109%) too favourable for the four in which HF replaces a borate's OH, and 6 (47%) off on average for the rest.", {"for": ["HF"], "about": "Against the NBS tables (Wagman et al., J. Phys. Chem. Ref. Data 11, Suppl. 2, 1982), ωB97M-V in SMD hydrates a lone HF 14 kJ/mol (43%) too weakly, and a water 4 kJ/mol (16%) too strongly, which by itself makes the side with HF too high."}], "members": [{"member": "water", "ωB97M-V": -132.9, "PBE0-D3(BJ)": -111.3, "r²SCAN-D4": -126.8, "LC-ωPBE-D3(BJ)": -117.4, "CCSD(T)": -127.8, "ωB97M-V in C-PCM": -136.9}, {"member": "HF", "ωB97M-V": -167.2, "PBE0-D3(BJ)": -143.8, "r²SCAN-D4": -162.8, "LC-ωPBE-D3(BJ)": -150.2, "CCSD(T)": -162.9, "ωB97M-V in C-PCM": -168.5}, {"member": "H₂O₂, as an oxidant", "ωB97M-V": -552.4, "PBE0-D3(BJ)": -525.6, "r²SCAN-D4": -540.8, "LC-ωPBE-D3(BJ)": -540.3, "CCSD(T)": -562.0, "ωB97M-V in C-PCM": -553.8}, {"member": "peracetic acid, as an oxidant", "ωB97M-V": -555.8, "PBE0-D3(BJ)": -526.6, "r²SCAN-D4": -534.7, "LC-ωPBE-D3(BJ)": -544.7, "CCSD(T)": -562.6, "ωB97M-V in C-PCM": -555.2}, {"member": "H₂SO₅, as an oxidant", "ωB97M-V": -574.6, "PBE0-D3(BJ)": -547.7, "r²SCAN-D4": -555.4, "LC-ωPBE-D3(BJ)": -566.0, "CCSD(T)": -581.8, "ωB97M-V in C-PCM": -575.1}], "agreement": {"margin": 4.0, "all methods": {"on_each_member's_sign": {"agree": 5, "disagree": 0}, "on_each_pair's_order": {"agree": 9, "disagree": 1}}, "PBE0-D3(BJ) against ωB97M-V": {"on_each_member's_sign": {"agree": 5, "disagree": 0}, "on_each_pair's_order": {"agree": 9, "disagree": 0, "too_close_to_tell": 1}, "mean_difference": 25.6, "mean_absolute_difference_as_percent_of_the_mean_size": 6.5, "mean_absolute_difference_in_changes_between_members_as_percent_of_their_mean_size": 1.5}, "r²SCAN-D4 against ωB97M-V": {"on_each_member's_sign": {"agree": 5, "disagree": 0}, "on_each_pair's_order": {"agree": 9, "disagree": 0, "too_close_to_tell": 1}, "mean_difference": 12.5, "mean_absolute_difference_as_percent_of_the_mean_size": 3.1, "mean_absolute_difference_in_changes_between_members_as_percent_of_their_mean_size": 3.7}, "LC-ωPBE-D3(BJ) against ωB97M-V": {"on_each_member's_sign": {"agree": 5, "disagree": 0}, "on_each_pair's_order": {"agree": 9, "disagree": 0, "too_close_to_tell": 1}, "mean_difference": 12.9, "mean_absolute_difference_as_percent_of_the_mean_size": 3.2, "mean_absolute_difference_in_changes_between_members_as_percent_of_their_mean_size": 1.7}, "CCSD(T) against ωB97M-V": {"on_each_member's_sign": {"agree": 5, "disagree": 0}, "on_each_pair's_order": {"agree": 9, "disagree": 0, "too_close_to_tell": 1}, "mean_difference": -2.84, "mean_absolute_difference_as_percent_of_the_mean_size": 1.7, "mean_absolute_difference_in_changes_between_members_as_percent_of_their_mean_size": 3.2}, "ωB97M-V in C-PCM against ωB97M-V": {"on_each_member's_sign": {"agree": 5, "disagree": 0}, "on_each_pair's_order": {"agree": 9, "disagree": 0, "too_close_to_tell": 1}, "mean_difference": -1.32, "mean_absolute_difference_as_percent_of_the_mean_size": 0.4, "mean_absolute_difference_in_changes_between_members_as_percent_of_their_mean_size": 0.8}}}]}